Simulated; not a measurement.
{"formula": "SrAuZnGe2", "space_group": "I-4m2", "property": "Mössbauer parameters", "of": {"nucleus": "197Au"}, "method": {"name": "r²SCAN", "program": "dft", "known_error": "Those of linear gold(I) were 11 to 38% too small, and those of square-planar gold(III) up to 1.9 mm/s off, most of all where the measured one is near zero."}, "notes": ["Spin–orbit coupling is left out, which can move the gradients at and beside Au. In our tests it moved some heavy elements' by next to nothing, and Bi's in Bi₂Se₃ by over half."], "structure": {"cell": {"a": 4.386, "c": 10.762}, "sites": [["Sr", "2a", 0, 0, 0], ["Au", "2c", 0, 0.5, 0.25], ["Zn", "2d", 0, 0.5, 0.75], ["Ge", "4e", 0, 0, 0.3833]], "relaxed_in": "r²SCAN", "starting_structure": "a calculated one from the Alexandria database"}, "values": {"sites": {"Au": {"isomer_shift_mm_per_s": null, "quadrupole_splitting_mm_per_s": -0.99, "Vzz_1e21_V_per_m2": -9.36, "asymmetry": 0, "Vzz_axis": "along c"}}}, "ground_state": {"method": "r²SCAN", "program": "dft", "energy_above_hull_meV_per_atom": 13, "magnetic_order": "none"}, "notes_on_the_results": {"notes": ["The parameters are for atoms at rest. Velocities are for the γ ray of 77.3 keV. The splitting has the sign of eQVzz, for the ground level's tabulated quadrupole moment Q of +547 mb (Stone, IAEA, INDC(NDS)-0833, 2021).", "At Au the isomer shift comes out as +2.28 mm/s.", "By Löwdin's projections in the DFT code, Au's d orbitals hold 9.63 electrons, and dxy + dx²−y² − (dxz + dyz)/2 − dz² is +0.03, with z along the axis of Vzz. These counts move charge from anions to cations, so they compare only between sites with like neighbours, and to about 0.03 electron. A positive imbalance makes Vzz more positive, but uneven p orbitals, which aren't counted, often outweigh it.", "The isomer shift is against a source in Pt, from the density at the nucleus by a straight line that is fitted to the measured shifts of 12 sites. It misses those by nearly a fifth of their range, so the shift isn't given as a value."]}, "run_times": {"this_property": ["r²SCAN single point with electric field gradients (5 atoms, 4,000 k-points): 1.9 min on 4 vCPUs (Intel Xeon).", "r²SCAN single point with electric field gradients on a coarser k-mesh as a check (5 atoms, 1,944 k-points): 17 s on 4 vCPUs (Intel Xeon).", "r²SCAN single point (5 atoms, 864 k-points): 21 s on 4 vCPUs (AMD EPYC).", "Together these used 10 vCPU-minutes."]}}